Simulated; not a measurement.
{"formula": "AgVOF4", "space_group": "P2_1/c", "property": "electric field gradients and quadrupole couplings", "method": {"name": "r²SCAN", "program": "dft", "known_error": "In our tests on 74 crystals, 83 quadrupole couplings of various elements lay typically 10% from the measured ones, and within 25% four times in five, though small ones can be far off."}, "notes": ["The gradients are for atoms at rest. Vzz is the tensor's principal value of largest size. A coupling is the size of eQVzz/h, for the isotope's tabulated quadrupole moment Q (Stone, IAEA, INDC(NDS)-0833, 2021). A site's number counts its element's sites in the structure's order.", "The remaining notes are on the crystal's structure and ground state.", "r²SCAN puts Cu's and Ag's filled d levels too high, so such a compound's gap is typically 1 to 2 eV too narrow, and can close."], "caution": "The crystal's structure or ground state is in some doubt; see the notes after the results.", "values": {"sites": {"Ag": {"Vzz_1e21_V_per_m2": -3.73, "asymmetry": 0.43}, "V": {"Vzz_1e21_V_per_m2": -1.71, "asymmetry": 0.39, "Vzz_axis": "at 86° to its shortest bond (to O)", "isotope": "51V", "quadrupole_coupling_size_MHz": 2.15, "highest_NQR_line_MHz": 0.453}, "O": {"Vzz_1e21_V_per_m2": -1.21, "asymmetry": 0.39, "isotope": "17O", "quadrupole_coupling_size_MHz": 0.749, "highest_NQR_line_MHz": 0.219}, "F1": {"Vzz_1e21_V_per_m2": 8.06, "asymmetry": 0.66}, "F2": {"Vzz_1e21_V_per_m2": 9.03, "asymmetry": 0.48}, "F3": {"Vzz_1e21_V_per_m2": 8.74, "asymmetry": 0.38}, "F4": {"Vzz_1e21_V_per_m2": 8.91, "asymmetry": 0.44}}}, "structure": {"cell": {"a": 5.439, "b": 4.912, "c": 13.811, "beta": 98.48}, "sites": [["Ag", "4e", 0.1739, -0.0317, 0.4159], ["V", "4e", 0.3412, -0.0018, 0.1419], ["O", "4e", 0.1693, 0.7036, 0.5712], ["F", "4e", 0.1163, 0.2126, 0.1878], ["F", "4e", 0.3894, 0.2217, 0.5599], ["F", "4e", 0.3507, 0.1094, 0.8717], ["F", "4e", 0.3809, 0.6748, 0.7592]], "relaxed_in": "r²SCAN", "starting_structure": "a calculated one from the Materials Project"}, "ground_state": {"method": "r²SCAN", "program": "dft", "energy_above_hull_meV_per_atom": 0, "magnetic_order": "none"}, "notes_on_the_results": {"notes": ["By Löwdin's projections, V's d orbitals hold 3.06 electrons, and dxy + dx²−y² − (dxz + dyz)/2 − dz² is +0.17, with z along the axis of Vzz. These counts move charge from anions to cations, so they compare only between sites with like neighbours, and to about 0.03 electron. A positive imbalance makes Vzz more positive, but uneven p orbitals, which aren't counted, often outweigh it.", "The remaining notes are on the crystal's structure and ground state.", "The crystal's relaxation moved far from the starting structure."]}, "run_times": {"this_property": ["r²SCAN single point with electric field gradients (28 atoms, 112 k-points): 13 s on 16 vCPUs (AMD EPYC).", "r²SCAN single point (28 atoms, 112 k-points): 16 s on 16 vCPUs (AMD EPYC).", "Together these used 7.7 vCPU-minutes."]}}